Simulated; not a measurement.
{"formula": "Ti3Rh6Al", "space_group": "P2_1/m", "property": "electric field gradients and quadrupole couplings", "method": {"name": "r²SCAN", "program": "dft", "known_error": "In our tests on 74 crystals, 83 quadrupole couplings of various elements lay typically 10% from the measured ones, and within 25% four times in five, though small ones can be far off."}, "notes": ["The gradients are for atoms at rest. Vzz is the tensor's principal value of largest size. A coupling is the size of eQVzz/h, for the isotope's tabulated quadrupole moment Q (Stone, IAEA, INDC(NDS)-0833, 2021). A site's number counts its element's sites in the structure's order."], "caution": "Some of these results are doubtful; see the notes after them.", "structure": {"cell": {"a": 7.374, "b": 4.367, "c": 9.447, "beta": 110.86}, "sites": [["Ti", "2e", 0.0222, 0.25, 0.3795], ["Ti", "2e", 0.2971, 0.25, 0.9874], ["Ti", "2e", 0.869, 0.25, 0.7975], ["Rh", "2e", 0.1712, 0.25, 0.673], ["Rh", "2e", 0.342, 0.25, 0.3009], ["Rh", "2e", 0.573, 0.25, 0.8643], ["Rh", "2e", 0.6506, 0.25, 0.1756], ["Rh", "2e", 0.7526, 0.25, 0.5036], ["Rh", "2e", 0.9563, 0.25, 0.0835], ["Al", "2e", 0.4547, 0.25, 0.5839]], "relaxed_in": "r²SCAN", "starting_structure": "a calculated one from the Alexandria database"}, "values": {"sites": {"Ti1": {"Vzz_1e21_V_per_m2": 0.92, "asymmetry": 0.55, "isotope": "49Ti", "quadrupole_coupling_size_MHz": 5.5, "highest_NQR_line_MHz": 1.14}, "Ti2": {"Vzz_1e21_V_per_m2": 1.31, "asymmetry": 0.96, "isotope": "49Ti", "quadrupole_coupling_size_MHz": 7.82, "highest_NQR_line_MHz": 1.51}, "Ti3": {"Vzz_1e21_V_per_m2": -0.86, "asymmetry": 0.9, "isotope": "49Ti", "quadrupole_coupling_size_MHz": 5.13, "highest_NQR_line_MHz": 1.0}, "Rh1": {"Vzz_1e21_V_per_m2": 5.21, "asymmetry": 0.12}, "Rh2": {"Vzz_1e21_V_per_m2": 2.41, "asymmetry": 0.86}, "Rh3": {"Vzz_1e21_V_per_m2": 9.18, "asymmetry": 0.01}, "Rh4": {"Vzz_1e21_V_per_m2": 6.54, "asymmetry": 0.5}, "Rh5": {"Vzz_1e21_V_per_m2": -4.24, "asymmetry": 0.05}, "Rh6": {"Vzz_1e21_V_per_m2": -8.33, "asymmetry": 0.1}, "Al": {"Vzz_1e21_V_per_m2": -1.08, "asymmetry": 0.84, "Vzz_axis": "towards a neighbouring Rh", "isotope": "27Al", "quadrupole_coupling_size_MHz": 3.83, "highest_NQR_line_MHz": 1.04}}}, "ground_state": {"method": "r²SCAN", "program": "dft", "energy_above_hull_meV_per_atom": 68, "magnetic_order": "none"}, "notes_on_the_results": {"notes": ["By Löwdin's projections, Al's p orbital along the axis of Vzz holds 0.81 electrons, and the two across it 0.79 each on average. These counts move charge from anions to cations, so they compare only between sites with like neighbours, and to about 0.03 electron. In our tests an imbalance of under 0.2 electron followed the gradient poorly.", "At Ti1, Ti2, Ti3, Rh1, Rh2, Rh3, Rh4, Rh5 and Rh6, a coarser mesh of k-points may change the gradient by up to a quarter, or by 0.04 × 10²¹ V/m² where it is small.", "Where the asymmetry is near 1, Vzz's sign and axis say little."]}, "run_times": {"this_property": ["r²SCAN single point with electric field gradients, 2 runs (20 atoms): 46 s (320 k-points) and 57 s (672 k-points) on 16 vCPUs (Intel Xeon).", "r²SCAN single point (20 atoms, 320 k-points): 50 s on 16 vCPUs (Intel Xeon).", "Together these used 41 vCPU-minutes."]}}